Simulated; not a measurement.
{"formula": "Rh2As", "space_group": "Pnma", "property": "electric field gradients and quadrupole couplings", "method": {"name": "r²SCAN", "program": "dft", "known_error": "In our tests on 74 crystals, 83 quadrupole couplings of various elements lay typically 10% from the measured ones, and within 25% four times in five, though small ones can be far off."}, "notes": ["The gradients are for atoms at rest. Vzz is the tensor's principal value of largest size. A coupling is the size of eQVzz/h, for the isotope's tabulated quadrupole moment Q (Stone, IAEA, INDC(NDS)-0833, 2021). A site's number counts its element's sites in the structure's order.", "The remaining notes are on the crystal's structure and ground state.", "A real form can lie above another if it is made at high pressure or temperature. DFT can also misrank two forms, as r²SCAN puts rutile above anatase, and hcp Co above bcc."], "caution": "Some of these results are doubtful; see the notes after them.", "values": {"sites": {"Rh1": {"Vzz_1e21_V_per_m2": 1.95, "asymmetry": 0.9}, "Rh2": {"Vzz_1e21_V_per_m2": -1.22, "asymmetry": 0.85}, "As": {"Vzz_1e21_V_per_m2": -5.24, "asymmetry": 0.18, "Vzz_axis": "at 13° to its shortest bond (to Rh)", "isotope": "75As", "quadrupole_coupling_size_MHz": 39.4, "highest_NQR_line_MHz": 19.8}}}, "structure": {"cell": {"a": 5.928, "b": 3.938, "c": 7.374}, "sites": [["Rh", "4c", 0.0328, 0.25, 0.1712], ["Rh", "4c", 0.1444, 0.25, 0.5708], ["As", "4c", 0.2401, 0.25, 0.8847]], "relaxed_in": "r²SCAN", "starting_structure": "a calculated one from the Materials Project"}, "ground_state": {"method": "r²SCAN", "program": "dft", "energy_above_hull_meV_per_atom": 109, "magnetic_order": "none"}, "notes_on_the_results": {"notes": ["By Löwdin's projections, As's p orbital along the axis of Vzz holds 1.15 electrons, and the two across it 1.13 each on average. These counts move charge from anions to cations, so they compare only between sites with like neighbours, and to about 0.03 electron. In our tests an imbalance of under 0.2 electron followed the gradient poorly.", "At Rh1 and Rh2, a coarser mesh of k-points may change the gradient by up to a quarter, or by 0.04 × 10²¹ V/m² where it is small.", "Where the asymmetry is near 1, Vzz's sign and axis say little.", "The remaining notes are on the crystal's structure and ground state.", "The crystal lies 109 meV per atom above another structure of this formula, one from the Materials Project in space group Fm-3m."]}, "run_times": {"this_property": ["r²SCAN single point with electric field gradients, 2 runs (12 atoms): 11 s (540 k-points) and 17 s (1,092 k-points) on 16 vCPUs (AMD EPYC).", "r²SCAN single point (12 atoms, 540 k-points): 13 s on 16 vCPUs (AMD EPYC).", "Together these used 11 vCPU-minutes."]}}